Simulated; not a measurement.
{"formula": "Al2AsP", "space_group": "P-4m2", "property": "Raman spectrum", "method": {"name": "harmonic modes at Γ, from force constants, Born charges and Raman tensors by perturbation theory in r²SCAN, with Placzek's formula for a powder's areas at 532 nm and 300 K, off resonance", "program": "The DFT code, with our own scripts for the modes, their symmetries and their areas", "known_error": "In our tests on 40 insulators, half of 110 measured Raman lines were met within 1.4%, and nine in ten within 7%; the line of largest area was the one that is measured strongest in 8 of 10 crystals (whose spectra we took from memory), and no efficiency was set against a measured one."}, "notes": ["Strongest means of largest area. Widths aren't calculated, and a narrow line may stand taller.", "Only a few kinds of bond are examined in naming a mode's motion, so it may also stretch others.", "Stability away from Γ wasn't calculated.", "The remaining notes are on the crystal's structure and ground state.", "The gap in r²SCAN is typically 20 to 30% too narrow, by our tests."], "caution": "Some of these results are doubtful; see the notes after them.", "structure": {"cell": {"a": 3.943, "c": 5.578}, "sites": [["Al", "2g", 0, 0.5, 0.2581], ["As", "1a", 0, 0, 0], ["P", "1c", 0.5, 0.5, 0.5]], "relaxed_in": "r²SCAN", "starting_structure": "a calculated one, made by putting other elements into a structure from the Materials Project or the Crystallography Open Database and relaxing it with the learned potential PET-OMat"}, "values": {"lines_allowed_by_symmetry": 6, "strongest_line_cm-1": 405, "strongest_line_percent_of_area": 37, "strongest_line_efficiency_1e-9_per_cm_per_sr": 190, "total_efficiency_1e-9_per_cm_per_sr": 520, "lines": [{"frequency_cm-1": 131, "symmetry": "E", "area_percent_of_strongest": "<1", "kinetic_energy_and_motion": "Al 43%, P 30%, As 27%"}, {"frequency_cm-1": 276, "symmetry": "B2", "area_percent_of_strongest": 15, "kinetic_energy_and_motion": "As 50%, P 36%"}, {"frequency_cm-1": 349, "symmetry": "E", "area_percent_of_strongest": 45, "kinetic_energy_and_motion": "Al 72%, As 25%; stretches Al–As"}, {"frequency_cm-1": 405, "symmetry": "A1", "area_percent_of_strongest": 100, "kinetic_energy_and_motion": "Al 100%"}, {"frequency_cm-1": 410, "symmetry": "B2", "area_percent_of_strongest": 40, "kinetic_energy_and_motion": "Al 52%, P 44%; stretches Al–P"}, {"frequency_cm-1": 417, "symmetry": "E", "area_percent_of_strongest": 68, "kinetic_energy_and_motion": "Al 52%, P 47%; stretches Al–P"}], "optical_modes_by_where_symmetry_allows_them": {"Raman": "A1", "Raman and infrared": "2B2 + 3E"}, "mean_electronic_permittivity": 7.75}, "ground_state": {"method": "r²SCAN", "program": "dft", "energy_above_hull_meV_per_atom": 7, "magnetic_order": "none"}, "notes_on_the_results": {"notes": ["The line at 417 cm⁻¹ is 68% as strong as the strongest, so the calculation's error could make them change places.", "In the vibration at 405 cm⁻¹, with the largest move of an atom taken as 0.1 Å, the first-order changes of length include +0.06 Å for Al–P (2.39 Å long) and −0.06 Å for Al–As (2.44 Å long).", "With a least direct gap of only 1.82 eV in r²SCAN, the Raman strengths are rough, and in our test a gap of 1.2 eV gave ZnO the wrong strongest line. They grow fast as a gap narrows, so any error in the gap shows in them, and a laser of 2.33 eV that is near the real gap, or above it, gives other strengths, by resonance.", "Polar modes are given at their transverse frequencies, with only the Raman area that is scattered within about 15 cm⁻¹ of those. Their longitudinal and oblique waves scatter at other frequencies, up to 462 cm⁻¹, and are left out of the lines, the total and the shares."]}, "run_times": {"this_property": ["r²SCAN DFPT Γ-point phonons, permittivity and Born charges with their ground state (4 atoms, 245 k-points, 700-point k-mesh for the density and further k-points of its own for the field's response): 57 s on 4 vCPUs (AMD EPYC).", "r²SCAN DFPT Raman tensors and χ⁽²⁾ with their ground state (4 atoms, 144 k-points, 968-point k-mesh for the density and further k-points of its own for the field's response): 41 s on 16 vCPUs (AMD EPYC).", "Together these used 15 vCPU-minutes."]}}